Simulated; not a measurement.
{"formula": "FeAsSe", "space_group": "P2/m", "property": "magnetic ground state among collinear orders", "method": {"name": "r²SCAN", "program": "dft", "known_error": "On metals of V to Ni other than oxides and halides in our tests, it told rightly whether a magnet has a net moment or is an antiferromagnet in 82 of 96, made strong magnets' net moments 14% too large on average, and gave moments to 13 of 22 that have no magnetic order. Its competing phases and elements may have used any of our builds. Put on one zero, their energies agreed within 0.13 meV per atom in nine of ten, but about one magnetic run in fifty ended in another state."}, "notes": ["The moments are spins alone, and a site's is that within a sphere whose radius is about 0.4 of its atom's shortest bond.", "A label such as Fe1 counts that element's sites, in the structure's order.", "The polarisation is averaged over about 0.1 eV, and is negative since it favours the spin of the negative moments.", "Moments that are too large can reverse the polarisation's sign, as they do in iron.", "In our tests r²SCAN made most magnetic metals' net moments too large, a few by over half. A weak moment can be several times too large, and even a large one may not be real."], "caution": "Some of these results are doubtful; see the notes after them.", "values": {"magnetic_order": "ferrimagnetic", "kind_of_order_is_decided_in_this_method": false, "net_moment_μB_per_formula_unit": 0.01, "magnetisation_T": 0.002, "site_moments_μB": {"Fe1": 1.07, "Fe2": -1.1}, "spin_polarisation_at_fermi_level_percent": -19, "list_of_orders": [{"order": "the ground state's order (spins opposed in none of the Fe1–Fe1 pairs at 3.30 Å, all of the Fe1–Fe2 pairs at 4.15 Å and all at 4.23 Å)", "energy_meV_per_magnetic_atom": -30}, {"order": "spins opposed in none of the Fe1–Fe1 pairs at 3.30 Å, all of the Fe1–Fe2 pairs at 4.15 Å and half at 4.23 Å", "energy_meV_per_magnetic_atom": -27}, {"order": "spins opposed in none of the Fe1–Fe1 pairs at 3.30 Å, half of the Fe1–Fe2 pairs at 4.15 Å and all at 4.23 Å", "energy_meV_per_magnetic_atom": -24}, {"order": "parallel spins (0.9 μB on Fe)", "energy_meV_per_magnetic_atom": 0}, {"order": "spins opposed in all of the Fe1–Fe1 pairs at 3.30 Å, half of the Fe1–Fe2 pairs at 4.15 Å and half at 4.23 Å", "energy_meV_per_magnetic_atom": 42}]}, "structure": {"cell": {"a": 4.998, "b": 3.307, "c": 5.877, "beta": 91.3}, "sites": [["Fe", "1a", 0, 0, 0], ["Fe", "1h", 0.5, 0.5, 0.5], ["As", "2m", 0.1908, 0, 0.6323], ["Se", "2n", 0.2974, 0.5, 0.1394]], "relaxed_in": "r²SCAN", "starting_structure": "a calculated one from the Open Quantum Materials Database"}, "ground_state": {"method": "r²SCAN", "program": "dft", "energy_above_hull_meV_per_atom": 91}, "notes_on_the_results": {"notes": ["Another order lies about as low in the rougher runs, and the net moment is small, so the kind of order isn't decided.", "By their coarse meshes of k-points, the list's energies can be several meV off.", "Another structure of this formula, one from the Materials Project in space group P2_1/c, lies 10 meV per atom below the crystal.", "Spins are parallel out to 3.31 Å, and opposed in all of the Fe1–Fe2 pairs at 4.16 Å and in all at 4.24 Å.", "This is the lowest state found from 20 collinear starts. The list's distances and energies, per Fe, are from rougher runs with fewer k-points, on the structure relaxed from parallel spins. With the two compared states relaxed and with the full k-points, this state lies 31 meV per Fe below parallel spins. The list leaves out further states, from −22 up."]}}